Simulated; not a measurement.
{"formula": "LaMg4Si2", "space_group": "P4_2/mnm", "property": "Bader charges", "method": {"name": "r²SCAN, with Bader's analysis of the density", "program": "our DFT code", "known_error": "In our tests on over 100 crystals, our DFT code's and VASP's mean charges of an element differed by 0.01 e in the median, and by about 0.3 e at most, in perchlorates, where our DFT code's match a calculation with all the electrons."}, "notes": ["A Bader charge is not an oxidation state: in a salt it's usually smaller, and in an alloy it also counts how the atoms share the space.", "Our own script averages the atoms' charges, and gives any maximum of the density on a bond between two like atoms of a non-metal or metalloid to those atoms.", "Electrons between the atoms, as in an electride, count as an atom's unless the density has a maximum there."], "caution": "Some of these results are doubtful; see the notes after them.", "structure": {"cell": {"a": 8.455, "c": 4.276}, "sites": [["La", "2a", 0, 0, 0], ["Mg", "8i", 0.1618, 0.5914, 0], ["Si", "4f", 0.2957, 0.2957, 0]], "relaxed_in": "r²SCAN", "starting_structure": "a calculated one from the Alexandria database"}, "values": {"mean_charges_e": {"La": 1.4, "Mg": null, "Si": -3.0}, "mean_basin_volumes_Å3": {"La": 25.1, "Mg": 8.1, "Si": 43.2}, "electrons_outside_the_atoms_per_formula_unit": null}, "ground_state": {"method": "r²SCAN", "program": "our DFT code", "energy_above_hull_meV_per_atom": 43, "magnetic_order": "none"}, "notes_on_the_results": {"notes": ["The density has maxima away from the nuclei, whose 0.93 electrons per formula unit belong to no atom.", "Some are so faint that a small change of the density could remove them. Mg has +1.38 e with them and about +1.15 without, so its charge is not settled.", "The basins leave out 6% of the cell, where the density is under 0.001 electrons per bohr³ or belongs to no atom."]}, "run_times": {"this_property": ["Our DFT code, r²SCAN single point with Bader charges (14 atoms, 300 k-points): 40 s on 4 vCPUs (AMD EPYC)."]}}